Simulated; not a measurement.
{"formula": "La2O2S", "space_group": "P-3m1", "property": "relaxed structure and ground state", "method": {"name": "r²SCAN0", "program": "dft", "in_general": "The crystal is relaxed with density functional theory in a plane-wave PAW code, using r²SCAN0, a hybrid of r²SCAN with a quarter of exact exchange, with spin. DFT starts from a learned potential's guess (PET-MAD or PET-OMat) where that lies near the starting structure, and from the starting structure too where the guess goes far. A few collinear magnetic orders are tried wherever a moment survives, and the relaxation keeps the starting symmetry unless such an order lowers it. All this is at 0 K, for perfectly ordered crystals, without zero-point energy, spin–orbit coupling, a Hubbard U or long-range dispersion forces. Here r²SCAN relaxes each crystal first and searches its magnetic orders. r²SCAN0 then relaxes it again on a coarser k-mesh, and its energy is corrected to the usual mesh by the change that r²SCAN shows between the two. In HSE06, where we tested it, that leaves an error of about 2 meV per atom in an insulator, and up to 20 in a metal. Where both functionals give a crystal no moments and a gap of over 0.15 eV, and r²SCAN shows that the coarser mesh displaces its structure, that is corrected in the same way."}, "structure": {"cell": {"a": 4.046, "c": 6.952}, "sites": [["La", "2d", "1/3", "2/3", 0.2811], ["O", "2d", "1/3", "2/3", 0.6275], ["S", "1a", 0, 0, 0]], "relaxed_in": "r²SCAN0", "starting_structure": "a measured one from the Crystallography Open Database", "before_relaxation": {"space_group": "P-3m1", "cell": {"a": 4.049, "c": 6.939}, "sites": [["La", "2d", "1/3", "2/3", 0.2793], ["O", "2d", "1/3", "2/3", 0.6287], ["S", "1a", 0, 0, 0]]}}, "values": {"volume_Å3_per_atom": 19.72, "density_g_per_cm3": 5.76, "formation_energy_eV_per_atom": -3.564, "band_gap_eV": 4.99, "least_direct_gap_eV": 5.32, "magnetic_order": "none"}, "measured": ["Measured at an unlisted temperature: a = 4.049 Å and c = 6.939 Å (Morosin, Acta Crystallographica B 29, 2647, 1973; COD 2106402). The relaxed volume is the same. In the measured cell, the relaxed fractional coordinates put every atom within 0.02 Å of its measured place."], "notes_on_the_results": {"notes": ["Relaxed La₂O₂S: space group P-3m1, 5 atoms in the primitive cell, 19.72 Å³ per atom, 5.76 g/cm³", "Neighbours: La has 4 O (1 at 2.41 and 3 at 2.42 Å) and 3 S at 3.05 Å. O has 4 La (1 at 2.41 and 3 at 2.42 Å). S has 6 La at 3.05 Å. The shortest La–La distance is 3.84 Å.", "Formation energy: −3.564 eV per atom, from double hcp La (space group P6_3/mmc), O₂ molecules and orthorhombic S₈ (space group Fddd).", "Magnetism: no moments.", "r²SCAN had relaxed the crystal to 19.87 Å³ per atom.", "Band gap (r²SCAN0): 4.99 eV, indirect, from A to K. The least direct gap is 5.32 eV, at Γ. On this structure r²SCAN's gap is 3.35 eV, and its least direct gap is 3.55 eV."]}, "run_times": {"this_calculation": ["r²SCAN single point, 4 runs (5 atoms): from 4 s (144 k-points, spin-polarised) to 5 s (450 k-points) on 4 vCPUs, summing to 17 s.", "r²SCAN relaxation (5 atoms, 144 k-points, 6 steps): 5 s on 4 vCPUs (AMD EPYC).", "r²SCAN0 relaxation (5 atoms, 36 k-points, 5 steps): 13 s on 16 vCPUs (AMD EPYC).", "r²SCAN single point with band energies, 2 runs (5 atoms, 144 k-points): 4 s (bands at 12 k-points) and 6 s (bands at 83 k-points) on 4 vCPUs.", "r²SCAN0 single point with band energies (5 atoms, 75 k-points, bands at 3 k-points): 6 s on 16 vCPUs (AMD EPYC).", "Together these used 7.2 vCPU-minutes."]}}